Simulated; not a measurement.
{"formula": "Ca2ZnN2", "space_group": "I4/mmm", "property": "point defect", "of": {"defect": "Ca vacancy"}, "method": {"name": "HSE06 supercell at one k-point, with the atoms held where r²SCAN left them after a search in PBEsol, and corrected for its size", "program": "VASP 6.6.1, with our DFT code for the band gap and the permittivities, and pydefect 0.10.1 for the correction", "known_error": "This sort of defect wasn't checked systematically, but donors' levels deeper than 0.1 eV were 0.3 eV from measured ones on average, and anion vacancies' 0.5 eV."}, "notes": ["Charges from +2 to −2 were calculated, in a supercell of 60 atoms whose images lie 10.1 Å apart. There, at one mean-value k-point, away from Γ, VASP relaxed 20 defect structures with PBEsol, and then, with r²SCAN, the best at each charge that the defect held. A relaxation stops, often at its first step in the second functional, once it is predicted to gain under 4 meV more in the first or 8 meV in the second, and that gain is counted. One that runs out of steps may have up to 50 meV left. The size correction (after Kumagai and Oba) uses a static permittivity of 14.0 to 14.1 by axis.", "At a charge of 0 or above, the vacancy's holes can bond the anions around it in many ways. So further starting structures brought those anions together, or moved one towards the empty site. The most promising new structures, if any, were also relaxed in r²SCAN, and count where it finds them clearly lower. A still lower one isn't ruled out.", "Only the nearest neighbours are listed, so longer bonds may be left out."], "caution": "Some of these results are doubtful; see the notes after them.", "values": {"host_band_gap_eV": 1.65, "stable_charges": [2, -2], "further_charges_may_be_stable": true, "transition_levels": [{"charges": "+2/-2", "above_valence_band_eV": null, "below_conduction_band_eV": null}]}, "structure": {"cell": {"a": 3.571, "c": 12.503}, "sites": [["Ca", "4e", 0, 0, 0.3369], ["Zn", "2a", 0, 0, 0], ["N", "4e", 0, 0, 0.1456]], "relaxed_in": "r²SCAN", "starting_structure": "a measured one from the Crystallography Open Database"}, "ground_state": {"method": "r²SCAN", "program": "our DFT code", "energy_above_hull_meV_per_atom": 0, "magnetic_order": "none"}, "notes_on_the_results": {"notes": ["VASP then ran HSE06 on five of the defect's structures and on the perfect cell, with the atoms held. Those are the states that were stable in r²SCAN or might become so, and the hybrid hasn't tested any other charge. The valence-band top is the perfect cell's highest level, moved by r²SCAN's step from its k-point to the true top, and the gap of 1.6 eV is HSE06's by our DFT code.", "A hybrid can put a charge's structures and spins in another order than r²SCAN does, and tends to favour bonds between anions. So any other one that r²SCAN had relaxed was to be repeated too, if by r²SCAN's differences of energy it would come within 0.2 eV of being stable in HSE06, or within 0.8 eV where it has more such bonds than r²SCAN's choice. None came so near.", "As the Fermi level rises through the gap, the defect's charge goes from +2 to −2.", "At a charge of −2, its 5 nearest N (at first 2.39 to 2.53 Å away) move about 0.2 Å outwards. At a charge of +2, one N atom nearby moves 2.4 Å, into the empty site, and then has 2 N at 1.32 Å.", "At a charge of −1, HSE06 leaves a force of 2.7 eV/Å, net of any in the perfect cell, on an atom of a localised state that misses being stable by 0.49 eV, so that state might gain up to some tenths of an eV by relaxing.", "The study in r²SCAN has these doubts, which the hybrid hasn't tested. With the Fermi level at the valence-band top, Zn on Ca's site and a distant vacancy of Zn together may cost less, so there this vacancy may turn into such a pair.", "Separate calculations, on this crystal or similar ones, suggest that, at a charge of +2, +1 or 0, the vacancy may have a lower structure than this search found. So the values that this is estimated to change most aren't given, and others may be off by some tenths of an eV. The other values and notes are for the structures that were found, which may persist behind a barrier that wasn't calculated.", "The remaining notes are on the crystal's structure and ground state.", "At its size, the gap in r²SCAN is typically 20 to 40% too narrow, by our tests, and can be under half the real one."]}, "run_times": {"this_property": ["Our DFT code, r²SCAN single point (5 atoms, 147 k-points): 5 s on 4 vCPUs (AMD EPYC).", "Our DFT code, HSE06 single point with band energies (5 atoms, 243 k-points, bands at 4 k-points): 34 s on 16 vCPUs (AMD EPYC).", "Our DFT code, r²SCAN single point with band energies (5 atoms, 243 k-points, bands at 4 k-points): 5 s on 4 vCPUs (AMD EPYC).", "Our DFT code, r²SCAN DFPT Γ-point phonons, permittivity and Born charges with their ground state (5 atoms, 288 k-points, further k-points of its own for the field's response): 30 s on 4 vCPUs (Intel Xeon 6975P-C).", "pydefect, finite-size charge corrections, 26 runs: 2 to 3 s each on 4 vCPUs, summing to 54 s.", "Its runs, timed or not, include those on the perfect crystal, and the semilocal search for the defect's structures."]}}